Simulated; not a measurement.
{"formula": "NiSb2O4", "space_group": "P4_2/mbc", "property": "barrier to an ion's migration", "of": {"ion": "Ni", "charge": 2, "mechanism": "interstitial", "path": "the easiest"}, "method": {"name": "r²SCAN+U (U = 2.4 eV on Ni) in a supercell, on paths from nudged elastic bands in the learned potential PET-OMat", "program": "The DFT code, with UPET 0.3.1 and ASE 3.30 for the paths", "known_error": "For insulators' own interstitials we have compared only four barriers with measurements, and plain r²SCAN was 0.2 to 0.4 eV too low for F in three fluorites, and 0.06 for Ag in AgBr; none of those tests was on a magnet."}, "notes": ["Within one search, any second potential only recalculates the energies, with no atom moved, and its figures aren't given here.", "The values leave out spin–orbit coupling.", "The remaining notes are on the crystal's structure and ground state.", "In our tests on oxides of divalent Mn or Ni, the gap in r²SCAN with a U was mostly too narrow, by up to 1.8 eV.", "r²SCAN+U can choose the wrong magnetic order, or give one to a crystal that really has none."], "structure": {"cell": {"a": 8.436, "c": 5.948}, "sites": [["Ni", "4d", 0, 0.5, 0.25], ["Sb", "8h", 0.1645, 0.1725, 0], ["O", "8g", 0.1767, 0.6767, 0.25], ["O", "8h", 0.1367, 0.4011, 0]], "relaxed_in": "r²SCAN+U (U = 2.4 eV on Ni)", "starting_structure": "a measured one from the Crystallography Open Database"}, "values": {"barrier_eV": null}, "ground_state": {"method": "r²SCAN+U", "program": "dft", "energy_above_hull_meV_per_atom": 0, "magnetic_order": "antiferromagnetic"}, "notes_on_the_results": {"notes": ["No barrier is given, since with the charge of Ni as a simple ion, the supercell of one of the interstitial's forms has no gap left, so either that isn't its charge, a level of the interstitial's own is partly filled, or the supercell is too small.", "The search ran in the learned potential PET-OMat, in a supercell of 56 atoms that repeats every 10.3 Å, with the crystal's lattice held. The interstitial is made by adding Ni²⁺, against a uniform background charge.", "As the potential relaxes it in this supercell, without DFT, the interstitial can rest in several forms. Form A is at (0.10, 0.11, 0.46), with 2 O at 2.07 to 2.21 Å and 3 Sb at 2.48 to 2.88 Å. Form B, which is 0.37 eV higher, is at (0.00, 0.00, 0.25), with 4 Sb at 2.46 Å and 12 O at 3.36 to 3.93 Å. In r²SCAN+U, form A is the lowest, and form B is 0.92 eV higher.", "Energies are counted from the interstitial's lowest form, and the potential's values, in the same supercell, are in brackets. Those values, all of the potential's other figures below and the lengths of the hops come from structures that the potential relaxed and DFT didn't. The interstitial's hop calculated in r²SCAN+U is one from form A to form B, of 1.81 Å along ⟨112⟩, with its saddle at 1.20 eV (0.64).", "The potential's own energies, on structures that it relaxed and DFT didn't, give 0.64 eV in this supercell. Taken as they stand, DFT's give a path along c at 1.20 eV. That figure fails a check, so it may be far off, and doesn't count as a value. As the potential relaxes it, form A has equivalent places 0.4 Å apart, which the search counts as one. No saddle was sought for the step between them, so if the path needs that step, the barrier may be higher.", "The potential's own figures are also in doubt, since the interstitial's forms shift against each other by 0.34 eV between supercells of 56 and 224 atoms."]}, "run_times": {"this_property": ["The learned potential PET-OMat, relaxations and nudged elastic bands for an interstitial's hops, then single points of the smaller cell in MACE-MPA-0 (57 atoms, at least 16 paths, minima and saddles relaxed again with 225 atoms): 60 min on 16 vCPUs (Intel Xeon).", "The learned potential PET-OMat, finite-difference Hessian to precondition DFT's steps, 3 runs (57 atoms): 30 s each on 4 vCPUs (Intel Xeon), summing to 90 s.", "r²SCAN+U single point, 19 runs (57 atoms, 1 k-point, spin-polarised, charged cell): 34 s to 3.4 min each on 4 vCPUs (Intel Xeon), summing to 26 min.", "Together these used 18 vCPU-hours."]}}